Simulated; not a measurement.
{"formula": "C24H20Br2O6", "space_group": "P-1", "property": "spin–orbit splittings at the band edges", "method": {"name": "r²SCAN with spin–orbit coupling", "program": "dft", "known_error": "In our tests on 11 semiconductors with no atom heavier than tellurium, r²SCAN's split-off energies were typically 5% under the measured ones (in Carrier and Wei, arXiv:cond-mat/0403409), while its gaps are usually too narrow, and its spin splittings have had only one test against measurement (Sakano et al., arXiv:1205.3005)."}, "notes": ["The bands, and so the gap, were made self-consistent with spin–orbit coupling, with no atom moved.", "The crystal has an inversion, which with time reversal keeps every level twofold, so no band's spins are split.", "Coordinates of k are in the reciprocal axes of the conventional cell."], "caution": "The crystal's structure or ground state is in some doubt; see the notes after the results.", "structure": {"cell": {"a": 6.475, "b": 8.034, "c": 10.135, "alpha": 75.75, "beta": 84.74, "gamma": 85}, "sites": [["C", "2i", 0.0142, 0.1679, 0.1115], ["C", "2i", 0.075, 0.639, 0.5867], ["C", "2i", 0.0854, 0.5346, 0.0246], ["C", "2i", 0.1214, 0.7106, 0.9825], ["C", "2i", 0.194, 0.2409, 0.1627], ["C", "2i", 0.22, 0.4271, 0.1155], ["C", "2i", 0.2299, 0.6868, 0.4607], ["C", "2i", 0.2506, 0.8566, 0.6222], ["C", "2i", 0.2855, 0.7759, 0.0289], ["C", "2i", 0.3713, 0.8097, 0.4995], ["C", "2i", 0.385, 0.4927, 0.1618], ["C", "2i", 0.4154, 0.6665, 0.118], ["H", "2i", 0.0804, 0.2979, 0.434], ["H", "2i", 0.0611, 0.5011, 0.6264], ["H", "2i", 0.1287, 0.9599, 0.5917], ["H", "2i", 0.1501, 0.7512, 0.3696], ["H", "2i", 0.3189, 0.573, 0.4399], ["H", "2i", 0.3085, 0.9119, -0.0061], ["H", "2i", 0.3458, 0.8908, 0.6933], ["H", "2i", 0.3994, 0.9214, 0.4161], ["H", "2i", 0.489, 0.406, 0.2292], ["H", "2i", 0.5209, 0.7438, 0.5295], ["O", "2i", 0.0102, 0.9852, 0.8503], ["O", "2i", 0.1548, 0.7011, 0.6917], ["O", "2i", 0.3099, 0.144, 0.2392], ["Br", "2i", 0.3588, 0.2408, 0.8247]], "relaxed_in": "r²SCAN+rVV10", "starting_structure": "a measured one from the Crystallography Open Database"}, "values": {"r²SCAN_gap_without_the_coupling_eV": 1.87, "r²SCAN_gap_with_the_coupling_eV": 1.87, "valence_top_at": "zone-boundary point k = (0, 0.5, 0.5)", "conduction_bottom_at": "near k = (−0.33, 0.04, 0.25)", "valence_spin_splitting_meV": 0, "valence_spin_splitting_coefficient_α_eV_Å": 0, "conduction_spin_splitting_meV": 0, "conduction_spin_splitting_coefficient_α_eV_Å": 0}, "ground_state": {"method": "r²SCAN+rVV10", "program": "dft", "energy_above_hull_meV_per_atom": 256, "magnetic_order": "none"}, "notes_on_the_results": {"notes": ["Without the coupling, neither edge is a threefold level that lies clear of the other bands, so no split-off energy is given.", "The remaining notes are on the crystal's structure and ground state.", "In our tests on crystals of molecules, so narrow a gap in r²SCAN+rVV10 was typically 25 to 40% narrower than HSE06's, which may itself be too narrow."]}, "run_times": {"this_property": ["r²SCAN single point, 2 runs (52 atoms): 7 s (18 k-points) and 29 s (90 k-points) on 16 vCPUs (Intel Xeon).", "r²SCAN single point with band energies, 3 runs (52 atoms, 18 k-points): from 17 s (bands at 52 k-points) to 24 s (bands at 45 k-points) on 16 vCPUs (Intel Xeon), summing to 62 s.", "r²SCAN+SOC single point with band energies (52 atoms, 18 k-points, with a search for the band edges over many further k-points): 46 s on 16 vCPUs (Intel Xeon).", "Together these used 38 vCPU-minutes."]}}